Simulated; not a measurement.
{"formula": "Co(VO)2(PO4)2", "space_group": "P2_1/c", "property": "band gap and magnetic moments under pressure", "method": {"name": "r²SCAN+U (U = 2.3 eV on Co and 1 eV on V), from cells of slightly less and more volume with the shape and atoms relaxed, at 0 K", "program": "dft", "known_error": "In our tests of r²SCAN on nine mostly stiff crystals without moments, the gap's dE/d ln V was on average 1.0 eV from the measured one and its dE/dP 7 meV per GPa, though a soft crystal's error per GPa can be many times that, and those tests say nothing of a magnet's slopes."}, "notes": ["The remaining notes are on the crystal's structure and ground state.", "In our tests on oxides, the gap in r²SCAN with a U missed measured ones by 0.5 eV on average, and was about as often too wide as too narrow.", "r²SCAN+U can choose the wrong magnetic order, or give one to a crystal that really has none."], "values": {"gap_slope_with_pressure_meV_per_GPa": -23.9, "gap_slope_with_log_volume_eV": 2.11, "least_direct_gap_slope_with_log_volume_eV": 2.13, "log_moment_slope_with_log_volume": 0.13, "hydrostatic_bulk_modulus_GPa": 88.0}, "structure": {"cell": {"a": 7.289, "b": 7.304, "c": 7.356, "beta": 119.97}, "sites": [["Co", "2a", 0, 0, 0], ["V", "4e", 0.2623, 0.2228, 0.4611], ["P", "4e", 0.252, 0.6234, 0.249], ["O", "4e", 0.0538, 0.7489, 0.1452], ["O", "4e", 0.2274, 0.0027, 0.9058], ["O", "4e", 0.2358, 0.1609, 0.2328], ["O", "4e", 0.2658, 0.5083, 0.0849], ["O", "4e", 0.4406, 0.7512, 0.3601]], "relaxed_in": "r²SCAN+U (U = 2.3 eV on Co and 1 eV on V)", "starting_structure": "a calculated one from the Materials Project"}, "ground_state": {"method": "r²SCAN+U", "program": "dft", "energy_above_hull_meV_per_atom": 0, "band_gap_eV": 1.76, "magnetic_order": "antiferromagnetic"}, "notes_on_the_results": {"notes": ["With 2% less and more volume (steps of 0.02 in ln V), and the shape and atoms relaxed, in the same magnetic order, the pressure changes by +1.85 and −1.68 GPa, which is a bulk modulus of 88.0 GPa. Each 1% of volume changes a by 0.13%, b by 0.41% and c by 0.52%, and the angles too.", "The r²SCAN+U gap changes by −44 meV when squeezed and by +40 meV when stretched, so dE/d ln V is 2.11 eV and dE/dP is −23.9 meV per GPa.", "The least direct gap changes by −45 meV when squeezed and by +41 meV when stretched, so its dE/d ln V is 2.13 eV and its dE/dP is −24.2 meV per GPa.", "The integral of the spin density's size, which is 0.36 μB per atom, changes by −0.27% when squeezed and by +0.25% when stretched, so d ln m/d ln V is 0.13."]}, "run_times": {"this_property": ["r²SCAN+U relaxation in a fixed cell, 9 runs (60 atoms, 60 k-points, spin-polarised): from 3.5 min (3 steps) to 6.9 min (7 steps) on 16 vCPUs (AMD EPYC), summing to 44 min.", "r²SCAN+U single point with band energies, 3 runs (60 atoms, 60 k-points, bands at 42 k-points, spin-polarised): 2.5 to 5.2 min each on 16 vCPUs (AMD EPYC), summing to 10 min.", "Together these used 14 vCPU-hours."]}}